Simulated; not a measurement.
{"formula": "Ta6Rh5Pt", "space_group": "Immm", "property": "orbital make-up of the electronic states", "method": {"name": "r²SCAN, with Löwdin's projections of the states", "program": "our DFT code", "known_error": "In our tests on 61 crystals, our DFT code and VASP agreed within 0.05 eV on a centre and 1 point on a share nine times in ten, but another choice of orbitals often changes a share by 10 to 60% of itself, and typically moves a centre by 0.1 eV, or by 0.3 for an early metal's d and 0.7 for a metal's p."}, "notes": ["Our DFT code projects the states on free atoms' orbitals, made orthogonal by Löwdin's method, and our own script averages over energy, so counts and shares are approximate.", "A shell's centre is the mean energy of the middle 80% of its filled states, over all its element's atoms, and its marks are the means around their 10% and 90% points. Its count includes its share of the bonds, so a formally empty shell has one too.", "Energies are from the Fermi level, and states are counted down to −12 eV, or −17 for Ta 5d. A shell may have gaps between its marks, so its centre is a mean and needn't be a level. Weight in a distant band can pull a mark far out, and the centre too.", "Densities of states are of both spins, and are converged to about 5%, except beside narrow peaks and in dips. Those at the Fermi level are averaged over about 0.1 eV, so beside a steep edge they take in its tail.", "The rest of the states lies in shells that aren't named, such as most elements' outer s, or in no orbital, as between the atoms. Most metals' empty p shells aren't projected on, so their neighbours' counts and shares take in part of that weight.", "These states are calculated without spin–orbit coupling, which would split Pt 5d and Ta 5d."], "structure": {"cell": {"a": 4.018, "b": 7.767, "c": 12.061}, "sites": [["Ta", "4g", 0, 0.2448, 0], ["Ta", "8l", 0, 0.2528, 0.3327], ["Rh", "2b", 0, 0.5, 0.5], ["Rh", "4i", 0, 0, 0.1679], ["Rh", "4j", 0.5, 0, 0.3349], ["Pt", "2c", 0.5, 0.5, 0]], "relaxed_in": "r²SCAN", "starting_structure": "a calculated one from the Alexandria database"}, "values": {"filled_shells": {"Ta 5d": {"electrons_per_atom": 3.9, "centre_eV": -2.65, "lower_mark_eV": -5.3, "upper_mark_eV": -0.4}, "Rh 4d": {"electrons_per_atom": 8.2, "centre_eV": -3.14, "lower_mark_eV": -5.1, "upper_mark_eV": -1.3}, "Pt 5d": {"electrons_per_atom": 8.8, "centre_eV": -4.33, "lower_mark_eV": -5.7, "upper_mark_eV": -1.9}}, "states_at_the_fermi_level_per_eV_per_atom": 0.67, "mean_states_per_eV_per_atom_in_ranges_from_the_fermi_level": {"−1.5 to 0 eV": 0.91, "−0.3 to 0 eV": 0.71, "0 to 0.3 eV": 0.67, "0 to 1.5 eV": 0.6}, "shares_at_the_fermi_level_percent": {"Ta 5d": 63, "Rh 4d": 21, "Pt 5d": 2, "the rest": 13}, "states_at_the_fermi_level_per_eV_per_atom_of_its_element": {"Ta 5d": 0.84, "Rh 4d": 0.34, "Pt 5d": 0.19}}, "ground_state": {"method": "r²SCAN", "program": "our DFT code", "energy_above_hull_meV_per_atom": 14, "magnetic_order": "none"}, "notes_on_the_results": {"notes": ["Within 1.5 eV of the Fermi level the density of states, per eV and atom and averaged over about 0.1 eV, is highest (1.14) at −1.05 eV. Within 1.5 eV of the Fermi level it is lowest (0.55) at +0.75 eV."]}, "run_times": {"this_property": ["Our DFT code, r²SCAN single point with density of states (12 atoms, 10×10×10 k-mesh, 18×18×18 k-mesh for the density of states): 94 s on 16 vCPUs (AMD EPYC)."]}}